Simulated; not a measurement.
{"series": "A metal's adatom takes a ligand from the terrace and desorbs (the metal and its face: Ta on Ta(110); the element that it takes: Cl; the atoms of that element that it already has: 0; the atoms of that element on the cell's terrace: 1)", "what_changes": "its other ligands, which are O atoms", "about": "These values are gathered from the members' own records, and the series may have further members that aren't given here. A pair of members is compared in the methods that have both. The methods disagree on it if two put it in opposite orders, each by more than any stated margin, and it's otherwise too close to tell if one is within that margin. Signs are counted likewise. A percentage is null where the mean size is within the margin. Agreement between methods doesn't show that they're right.", "quantities": [{"quantity": "the barrier to the ligand's uptake, from the lowest earlier minimum, in eV", "methods_and_checks": ["Plane-wave PAW DFT on slabs in the DFT code, with no zero-point terms. A learned potential proposed the structures, r²SCAN+rVV10 converged them, and any other method is a single point on those. This sort of step hasn't been checked against measurements. In a related check of 14 measured bonds of H, O, Cl and I atoms to metals, r²SCAN+rVV10 overbound by a mean 12% (28% in the four with a halogen), where RPBE erred by 5%. RPBE has no dispersion term, so can put a state that dispersion binds, as it does a large adsorbed molecule, far too high. The methods' agreement is therefore also counted without it. Each member's path starts from just one arrangement. So a difference of several tenths of an eV, or as much as a barrier itself, may only reflect the side from which the ligand comes, or a missed path."], "members": [{"member": "0", "note": "Its own record lists a doubt. One of its adsorbed product's ligands still sits in a hollow of the terrace.", "r²SCAN+rVV10": 0.5, "RPBE": 0.49}, {"member": "1", "note": "Its own record lists a doubt. It counts from a form of the surface 0.11 eV below the prepared one. One of its adsorbed product's ligands still sits in a hollow of the terrace. The barrier counts from before a move of 3.4 Å to the path's start, whose own saddle wasn't located. ", "r²SCAN+rVV10": 0.49, "rev-vdW-DF2": 0.39, "RPBE": 0.38}]}, {"quantity": "the reaction energy of the ligand's uptake, to the lowest adsorbed product found, in eV", "methods_and_checks": ["Plane-wave PAW DFT on slabs in the DFT code, with no zero-point terms. A learned potential proposed the structures, r²SCAN+rVV10 converged them, and any other method is a single point on those. This sort of step hasn't been checked against measurements. In a related check of 14 measured bonds of H, O, Cl and I atoms to metals, r²SCAN+rVV10 overbound by a mean 12% (28% in the four with a halogen), where RPBE erred by 5%. RPBE has no dispersion term, so can put a state that dispersion binds, as it does a large adsorbed molecule, far too high. The methods' agreement is therefore also counted without it."], "members": [{"member": "0", "note": "Its own record lists a doubt. One of its adsorbed product's ligands still sits in a hollow of the terrace.", "r²SCAN+rVV10": 0.48, "rev-vdW-DF2": 0.42}, {"member": "1", "note": "Its own record lists a doubt. It counts from a form of the surface 0.11 eV below the prepared one. One of its adsorbed product's ligands still sits in a hollow of the terrace.", "r²SCAN+rVV10": 0.15, "rev-vdW-DF2": 0.1}]}, {"quantity": "the desorption energy of the lowest adsorbed product found, in eV", "methods_and_checks": ["Plane-wave PAW DFT on slabs in the DFT code, with no zero-point terms. A learned potential proposed the structures, r²SCAN+rVV10 converged them, and any other method is a single point on those. This sort of step hasn't been checked against measurements. In a related check of 14 measured bonds of H, O, Cl and I atoms to metals, r²SCAN+rVV10 overbound by a mean 12% (28% in the four with a halogen), where RPBE erred by 5%. RPBE has no dispersion term, so can put a state that dispersion binds, as it does a large adsorbed molecule, far too high. The methods' agreement is therefore also counted without it."], "members": [{"member": "0", "note": "Its own record lists a doubt. One of its adsorbed product's ligands still sits in a hollow of the terrace.", "r²SCAN+rVV10": 6.7, "rev-vdW-DF2": 6.61, "RPBE": 5.48}, {"member": "1", "note": "Its own record lists a doubt. One of its adsorbed product's ligands still sits in a hollow of the terrace.", "r²SCAN+rVV10": 6.4, "rev-vdW-DF2": 5.84, "RPBE": 4.5}], "agreement": {"margin": 0.03, "all methods but RPBE": {"on_each_member's_sign": {"agree": 2, "disagree": 0}, "on_each_pair's_order": {"agree": 1, "disagree": 0}}, "all methods": {"on_each_member's_sign": {"agree": 2, "disagree": 0}, "on_each_pair's_order": {"agree": 1, "disagree": 0}}, "rev-vdW-DF2 against r²SCAN+rVV10": {"on_each_member's_sign": {"agree": 2, "disagree": 0}, "on_each_pair's_order": {"agree": 1, "disagree": 0}, "mean_difference": -0.325, "mean_absolute_difference_as_percent_of_the_mean_size": 5.0, "mean_absolute_difference_in_changes_between_members_as_percent_of_their_mean_size": 156.7}, "RPBE against r²SCAN+rVV10": {"on_each_member's_sign": {"agree": 2, "disagree": 0}, "on_each_pair's_order": {"agree": 1, "disagree": 0}, "mean_difference": -1.56, "mean_absolute_difference_as_percent_of_the_mean_size": 23.8, "mean_absolute_difference_in_changes_between_members_as_percent_of_their_mean_size": 226.7}}}, {"quantity": "the reaction energy, to the product in the gas, in eV", "methods_and_checks": ["Plane-wave PAW DFT on slabs in the DFT code, with no zero-point terms. A learned potential proposed the structures, r²SCAN+rVV10 converged them, and any other method is a single point on those. This sort of step hasn't been checked against measurements. In a related check of 14 measured bonds of H, O, Cl and I atoms to metals, r²SCAN+rVV10 overbound by a mean 12% (28% in the four with a halogen), where RPBE erred by 5%. RPBE has no dispersion term, so can put a state that dispersion binds, as it does a large adsorbed molecule, far too high. The methods' agreement is therefore also counted without it."], "members": [{"member": "0", "note": "Its own record lists a doubt. One of its adsorbed product's ligands still sits in a hollow of the terrace.", "r²SCAN+rVV10": 7.18, "rev-vdW-DF2": 7.04, "RPBE": 5.95}, {"member": "1", "note": "Its own record lists a doubt. It counts from a form of the surface 0.11 eV below the prepared one. One of its adsorbed product's ligands still sits in a hollow of the terrace.", "r²SCAN+rVV10": 6.55, "rev-vdW-DF2": 5.94, "RPBE": 4.63}], "agreement": {"margin": 0.03, "all methods but RPBE": {"on_each_member's_sign": {"agree": 2, "disagree": 0}, "on_each_pair's_order": {"agree": 1, "disagree": 0}}, "all methods": {"on_each_member's_sign": {"agree": 2, "disagree": 0}, "on_each_pair's_order": {"agree": 1, "disagree": 0}}, "rev-vdW-DF2 against r²SCAN+rVV10": {"on_each_member's_sign": {"agree": 2, "disagree": 0}, "on_each_pair's_order": {"agree": 1, "disagree": 0}, "mean_difference": -0.375, "mean_absolute_difference_as_percent_of_the_mean_size": 5.5, "mean_absolute_difference_in_changes_between_members_as_percent_of_their_mean_size": 74.6}, "RPBE against r²SCAN+rVV10": {"on_each_member's_sign": {"agree": 2, "disagree": 0}, "on_each_pair's_order": {"agree": 1, "disagree": 0}, "mean_difference": -1.57, "mean_absolute_difference_as_percent_of_the_mean_size": 22.9, "mean_absolute_difference_in_changes_between_members_as_percent_of_their_mean_size": 109.5}}}]}